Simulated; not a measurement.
{"formula": "CaFe2Ti2(PO4)6", "space_group": "R3", "property": "dielectric response", "method": {"name": "r²SCAN+U (U = 2.5 eV on Fe and 1.4 eV on Ti) finite displacements for the vibrations and the Born charges, by forces and Berry phases, and HSE06 perturbation theory for the electronic permittivity, at 0 K, in its magnetic order", "program": "dft", "known_error": "In our tests of this method on magnetic insulators in which HSE06 gave a value, most of them with a U, the electronic permittivity was typically 5% from the measured one (12 crystals, whose mean errors reached 10%), and the static one typically 7% (15, many measured at room temperature, whose mean errors reached 21%)."}, "notes": ["Perturbation theory here doesn't take r²SCAN with spin, so the electronic permittivity is HSE06's, on the same structure.", "The indices and the reflectance, at normal incidence, hold well below the gap and above the vibrations, and the polarisability is by Clausius and Mossotti's relation. A single permittivity is a mean over directions, and the single index and the reflectance follow from the mean electronic permittivity. The principal indices are listed lowest first, and the birefringence is their spread.", "Tensors have x along a and y in the plane of a and b, and a Born tensor is that of the atom at its site's listed position, with a row for each direction of the field. An element's sites are numbered in the structure's order.", "The listed frequencies are harmonic, at Γ and transverse, with each degenerate set given once. Stability away from Γ wasn't calculated.", "The static permittivity is for a cell that keeps its shape, so it leaves out any part from a piezoelectric strain.", "The remaining notes are on the crystal's structure and ground state.", "In our tests on oxides, the gap in r²SCAN with a U missed measured ones by 0.5 eV on average, and was about as often too wide as too narrow.", "r²SCAN+U can choose the wrong magnetic order, or give one to a crystal that really has none."], "caution": "Some of these results are doubtful; see the notes after them.", "structure": {"cell": {"a": 8.273, "c": 22.185}, "sites": [["Ca", "3a", 0, 0, -0.0003], ["Fe", "3a", 0, 0, 0.1473], ["Fe", "3a", 0, 0, 0.6473], ["Ti", "3a", 0, 0, 0.3537], ["Ti", "3a", 0, 0, 0.853], ["P", "9b", 0.0037, 0.2852, 0.747], ["P", "9b", 0.0427, 0.6637, 0.918], ["O", "9b", 0.0192, 0.8102, 0.1919], ["O", "9b", -0.0271, 0.805, 0.9133], ["O", "9b", 0.0846, 0.219, 0.6955], ["O", "9b", 0.0825, 0.2246, 0.4004], ["O", "9b", 0.144, 0.4756, 0.4733], ["O", "9b", 0.1872, 0.7385, 0.969], ["O", "9b", 0.2022, 0.7494, 0.2633], ["O", "9b", 0.1447, 0.4937, 0.7503]], "relaxed_in": "r²SCAN+U (U = 2.5 eV on Fe and 1.4 eV on Ti)", "starting_structure": "a calculated one from the Materials Project"}, "values": {"static_permittivity": 20.9, "electronic_permittivity": 6.68, "ionic_permittivity": 14.2, "refractive_index": 2.59, "principal_refractive_indices": [2.452, 2.649, 2.649], "birefringence": 0.197, "reflectance_below_the_gap": 0.196, "electronic_polarisability_Å3_per_formula_unit": 68.5, "static_permittivity_tensor": [[23.0, 0, 0], [0, 23.0, 0], [0, 0, 16.7]], "electronic_permittivity_tensor": [[7.02, 0, 0], [0, 7.02, 0], [0, 0, 6.01]], "born_charges_e": [{"site": "Ca", "mean": 2.76, "tensor": [[3.22, -0.34, 0], [0.34, 3.22, 0], [0, 0, 1.84]]}, {"site": "Fe1", "mean": 7.7, "tensor": [[7.32, -3.2, 0], [3.2, 7.32, 0], [0, 0, 8.48]]}, {"site": "Fe2", "mean": 0.54, "tensor": [[0.58, -0.09, 0], [0.09, 0.58, 0], [0, 0, 0.46]]}, {"site": "Ti1", "mean": 6.18, "tensor": [[7.63, -1.54, 0], [1.54, 7.63, 0], [0, 0, 3.28]]}, {"site": "Ti2", "mean": 6.07, "tensor": [[5.13, 0.26, 0], [-0.26, 5.13, 0], [0, 0, 7.94]]}, {"site": "P1", "mean": 4.46, "tensor": [[4.6, 0.56, 0.55], [-3.5, 2.53, 1.48], [-0.9, -0.57, 6.25]]}, {"site": "P2", "mean": 4.1, "tensor": [[3.93, 3.05, 1.39], [-1.18, 6.67, 1.65], [1.38, -2.48, 1.7]]}, {"site": "O1", "mean": -2.65, "tensor": [[-3.44, 0.75, -1.16], [0.92, -2.3, 1.53], [-1.37, 0.39, -2.22]]}, {"site": "O2", "mean": -2.35, "tensor": [[-1.62, 0.55, -0.31], [1.86, -3.53, 0.83], [-1.14, 1.58, -1.9]]}, {"site": "O3", "mean": -1.13, "tensor": [[-0.64, -0.1, 0.12], [1.33, -0.62, -1.57], [1.21, -0.34, -2.13]]}, {"site": "O4", "mean": -2.25, "tensor": [[-0.98, 0.15, 0.17], [1.34, -4.34, -1.37], [0.24, -0.71, -1.44]]}, {"site": "O5", "mean": -2.21, "tensor": [[-1.02, -0.47, -0.16], [-0.21, -1.97, -0.98], [-0.97, -1.73, -3.65]]}, {"site": "O6", "mean": -2.15, "tensor": [[-3.38, -0.25, -2.05], [-0.62, -1.73, -0.88], [-0.99, 0.2, -1.33]]}, {"site": "O7", "mean": -0.69, "tensor": [[-2.18, -0.95, 1.32], [-0.01, -0.34, -0.52], [-0.32, -0.61, 0.46]]}, {"site": "O8", "mean": -2.88, "tensor": [[-1.61, -0.23, -0.2], [-0.15, -3.96, -1.29], [0.1, -1.35, -3.08]]}], "infrared_active_frequencies_cm-1": [79, 90, 118, 128, 141, 148, 158, 163, 176, 181, 185, 193, 210, 212, 218, 229, 234, 242, 253, 264, 271, 273, 282, 296, 304, 308, 320, 333, 335, 344, 350, 364, 375, 393, 398, 412, 414, 444, 444, 457, 508, 528, 530, 540, 547, 558, 573, 578, 601, 608, 621, 635, 905, 923, 951, 957, 961, 993, 996, 999, 1003, 1028, 1048, 1068, 1073, 1079, 1177, 1197], "permittivity_that_each_adds": [2.3, 0.32, 0.44, 0.44, 0.01, 0.05, 0.09, 0.14, 0.61, 0.02, 0.02, 0.09, 0.0, 0.01, 0.21, 1.4, 0.0, 0.15, 0.12, 0.1, 0.05, 0.04, 0.02, 0.25, 0.36, 0.05, 2.08, 0.66, 0.03, 1.34, 0.36, 0.19, 0.21, 0.11, 0.08, 0.04, 0.0, 0.07, 0.01, 0.0, 0.01, 0.0, 0.02, 0.08, 0.0, 0.01, 0.15, 0.02, 0.06, 0.01, 0.07, 0.06, 0.06, 0.06, 0.25, 0.1, 0.07, 0.11, 0.1, 0.04, 0.21, 0.09, 0.05, 0.05, 0.01, 0.0, 0.03, 0.01], "other_optical_frequencies_cm-1": [], "highest_polar_longitudinal_frequency_cm-1": 1205}, "ground_state": {"method": "r²SCAN+U", "program": "dft", "energy_above_hull_meV_per_atom": 53, "magnetic_order": "ferromagnetic", "kind_of_order_is_decided_in_this_method": false}, "notes_on_the_results": {"notes": ["For one entry of the Born tensor of the site Fe2, r²SCAN+U gives 0.58 e and HSE06 gives −1.60 e. So large a difference is rare in our runs, and either calculation's Born charges may be far off, as may any figure that rests on them.", "Of the 14.2 that the ions add to the mean permittivity, 2.30 comes from the vibration at 79 cm⁻¹ (kinetic energy 64% O and 27% Ca), 2.08 from that at 320 cm⁻¹ (55% O and 30% Ti) and 1.40 from that at 229 cm⁻¹ (74% O and 13% P). The polar vibrations' mean frequency, weighted by what each adds and taken over inverse squares, is 155 cm⁻¹.", "The lowest optical vibration's kinetic energy is 64% O and 27% Ca, and the highest one's 66% O and 33% P.", "Where the gap without exact exchange is narrow or closed, as it is here, HSE06's electronic permittivity can be far off.", "For comparison, the crystal was relaxed again and calculated wholly in PBEsol, with a U of 3.5 eV on Fe. Its volume there is 0.1% larger. Its gap on the k-mesh is then 0.59 eV. That gives a mean electronic permittivity of 6.96 and a static one of 19.2, with the lowest vibration at 76 cm⁻¹. That relaxation, and any run in PBEsol with phonons or Berry phases, count in this record's times, but not in its values.", "The remaining notes are on the crystal's structure and ground state.", "The crystal's relaxation moved far from the starting structure.", "The magnetic order is undecided, since the lowest states are too close to rank with confidence."]}, "run_times": {"this_property": ["r²SCAN+U finite-difference Γ-point phonons with their ground state (35 atoms, 98 k-points, spin-polarised): 86 min on 16 vCPUs (Intel Xeon).", "r²SCAN+U single point with Berry-phase polarisation, 71 runs (35 atoms, 5×5×5 k-mesh, spin-polarised): 23 s to 3.5 min each on 16 vCPUs, summing to 2.3 h.", "HSE06 single point (35 atoms, 25 k-points, spin-polarised): 12 min on 16 vCPUs (Intel Xeon).", "HSE06 DFPT permittivity and Born charges with their ground state (35 atoms, 25 k-points, further k-points of its own for the field's response, spin-polarised): 35 min on 32 vCPUs (Intel Xeon).", "PBEsol+U single point, 6 runs (35 atoms, 25 k-points, spin-polarised): 20 s to 2.6 min each on 4 vCPUs, summing to 9.3 min.", "PBEsol+U single point, 2 runs (35 atoms, spin-polarised): 33 s (98 k-points) and 52 s (128 k-points) on 16 vCPUs (Intel Xeon).", "PBEsol+U search for the lowest filling of the orbitals (35 atoms, 9 k-points, spin-polarised, light settings): 7.7 min on 4 vCPUs (Intel Xeon).", "PBEsol+U relaxation (35 atoms, 50 k-points, spin-polarised, 7 steps): 54 s on 16 vCPUs (Intel Xeon).", "PBEsol+U single point with band energies, 3 runs (35 atoms, 98 k-points, spin-polarised): from 41 s (bands at 15 k-points) to 1.8 min (bands at 70 k-points) on 16 vCPUs (Intel Xeon), summing to 3.6 min.", "PBEsol+U DFPT Γ-point phonons, permittivity and Born charges with their ground state (35 atoms, 98 k-points, further k-points of its own for the field's response, spin-polarised): 22 min on 16 vCPUs (Intel Xeon).", "Together these used 91 vCPU-hours."]}}